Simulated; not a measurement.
{"formula": "TiNi2Zn", "space_group": "P4/mmm", "property": "orbital make-up of the electronic states", "method": {"name": "r²SCAN, with Löwdin's projections of the states", "program": "our DFT code", "known_error": "In our tests on 61 crystals, our DFT code and VASP agreed within 0.05 eV on a centre and 1 point on a share nine times in ten, but another choice of orbitals often changes a share by 10 to 60% of itself, and typically moves a centre by 0.1 eV, or by 0.3 for an early metal's d and 0.7 for a metal's p."}, "notes": ["Our DFT code projects the states on free atoms' orbitals, made orthogonal by Löwdin's method, and our own script averages over energy, so counts and shares are approximate.", "A shell's centre is the mean energy of the middle 80% of its filled states, over all its element's atoms, and its marks are the means around their 10% and 90% points. Its count includes its share of the bonds, so a formally empty shell has one too.", "In our tests against measurement (in arXiv:1505.05245 and arXiv:2007.11150), r²SCAN put the d states of Zn and Cd 1.6 to 3.2 eV too high.", "Energies are from the Fermi level, and states are counted down to −12 eV, or −17 for Ti 3d and Zn 3d. A shell may have gaps between its marks, so its centre is a mean and needn't be a level. Weight in a distant band can pull a mark far out, and the centre too.", "Densities of states are of both spins, and are converged to about 5%, except beside narrow peaks and in dips. Those at the Fermi level are averaged over about 0.1 eV, so beside a steep edge they take in its tail.", "The rest of the states lies in shells that aren't named, such as most elements' outer s, or in no orbital, as between the atoms. Most metals' empty p shells aren't projected on, so their neighbours' counts and shares take in part of that weight."], "values": {"filled_shells": {"Ti 3d": {"electrons_per_atom": 3.0, "centre_eV": -2.63, "lower_mark_eV": -4.3, "upper_mark_eV": -0.5}, "Ni 3d": {"electrons_per_atom": 8.9, "centre_eV": -2.34, "lower_mark_eV": -3.6, "upper_mark_eV": -1.2}, "Zn 3d": {"electrons_per_atom": 10.0, "centre_eV": -7.51, "lower_mark_eV": -7.8, "upper_mark_eV": -7.0}}, "states_at_the_fermi_level_per_eV_per_atom": 0.74, "mean_states_per_eV_per_atom_in_ranges_from_the_fermi_level": {"−1.5 to 0 eV": 0.59, "−0.3 to 0 eV": 0.78, "0 to 0.3 eV": 0.75, "0 to 1.5 eV": 0.8}, "shares_at_the_fermi_level_percent": {"Ni 3d": 44, "Ti 3d": 33, "the rest": 23}, "states_at_the_fermi_level_per_eV_per_atom_of_its_element": {"Ti 3d": 0.99, "Ni 3d": 0.65, "Zn 3d": 0.011}}, "structure": {"cell": {"a": 2.99, "c": 5.593}, "sites": [["Ti", "1a", 0, 0, 0], ["Ni", "2h", 0.5, 0.5, 0.2497], ["Zn", "1b", 0, 0, 0.5]], "relaxed_in": "r²SCAN", "starting_structure": "a calculated one from the Alexandria database"}, "ground_state": {"method": "r²SCAN", "program": "our DFT code", "energy_above_hull_meV_per_atom": 61, "magnetic_order": "none"}, "notes_on_the_results": {"notes": ["Within 1.5 eV of the Fermi level the density of states, per eV and atom and averaged over about 0.1 eV, is highest (1.15) at the lower end of that range. Within 1.5 eV of the Fermi level it is lowest (0.38) at −0.65 eV.", "The remaining notes are on the crystal's structure and ground state.", "The crystal lies 61 meV per atom above another structure of this formula, one from the Materials Project in space group Fm-3m."]}, "run_times": {"this_property": ["Our DFT code, r²SCAN single point with density of states (4 atoms, 1,008 k-points, 5,808-point k-mesh for the density of states): 49 s on 4 vCPUs (Intel Xeon)."]}}